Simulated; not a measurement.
{"what": "Modifying a surface, as before an etch: added Br, on bare CoSi₂(111), ending in a Si–Co–Si trilayer", "coverage": "14 Br atoms in the cell, which is 12.8 per nm², or 14/9 for each (1×1) cell of the unreconstructed face", "series": "The coverage changes, through 1, 4, 9, 14 and 18 in the cell.", "method": "Plane-wave PAW DFT in our DFT code, with a smooth cutoff centred on 570 eV, a shifted 3×3 mesh, a dipole correction, and Gaussian smearing of 0.2 eV, extrapolated to zero. Slabs and gases were relaxed in r²SCAN+rVV10. RPBE and rev-vdW-DF2 are single points on the r²SCAN+rVV10 structures and lattice, and of those only rev-vdW-DF2 has dispersion. The cell keeps the untreated lattice, so a modified layer can be strained. Energies have no zero-point, thermal or spin–orbit terms, and none is a barrier. Each slab's energy had a search for lower electronic states, spin-polarised ones included. Each gas is the lowest of a few shapes, in each functional's own lowest spin, which needn't be the measured ground state.", "starting_surface": "Co₂₇Si₅₄, over 109.8 Å². The slab was cut from the bulk crystal, with 3 Si–Co–Si trilayers. The lowest is held at the bulk's places.", "search": "Basin hopping with short anneals, on the learned potentials PET-MAD-XS and PET-MAD-S (1.6), which have no spin, tried 10,078 structures, with the added atoms on the surface, in its bonds and beneath it. From the lowest, 400 more were tried on another learned potential. The lowest structures with other added elements were also tried here, first on a learned potential. The surface's own atoms could move, but none was added or lost. A structure didn't count if a molecule had come off, if two like added atoms had bonded, if one lay among the held atoms, or if it stood over 6 Å above the starting top. DFT calculated 20 of them and relaxed 3, with PET-MAD-S choosing the optimiser's steps. DFT ranked them without spin, apart from the few that had a search for lower states, and then tried 9 of the others again with spin. The lowest in this cell needn't be the real surface's form, nor one that it can reach.", "known_errors": "This surface's values haven't been checked against measurements. On elemental metals, r²SCAN+rVV10 overbound 14 measured adatoms by a mean 12% of their bonds (0.41 eV), and RPBE erred by 5%. Against nine measured enthalpies of reactions among main-group gases, the bare electronic energies were off by a mean 2% (0.16 eV) in r²SCAN+rVV10, 8% in RPBE, 5% in rev-vdW-DF2 and 2% in HSE06. Against four of tungsten's fluorides, which also lack spin–orbit coupling, r²SCAN+rVV10 overbound by a mean 7% (0.9 eV). Removal energies haven't been checked against measurements, and aren't etch rates. They can jump by several eV between coverages, with how well the hole heals. Of about 1,600 whose remaining atoms another calculation also reached, a fifth were over 10% lower with the rest in its lowest known form. RPBE's removal energies can be far below the others'. In one test each on Si, TiN and HfO₂, relaxing the slabs in RPBE at its own volume raised them by 1, 5 and 19% (up to 0.65 eV), which closed under a fifth of that difference. A second search, twice as hard and from another seed, ended over 0.05 eV a cell above or below the first in 3 of 78 plain overlayers, and in 33 of 76 rebuilt layers. Those 33 differed by a median 3% of the mean reaction energy (0.04 eV), and four by over 10%. On the same structures and one k-point, VASP differed from our DFT code by a mean 0.7% in both 173 reaction energies (0.01 eV) and 100 removal energies (0.03 eV). Lower structures can still have been missed. A rebuilt layer's shift of levels depends on the structure that its search ended in, which all the methods share. In 76 such layers a second search moved it by a mean 22% (0.24 eV) in r²SCAN+rVV10, and by up to 2 eV, with a change of sign. It moved 78 plain overlayers' shifts by a mean 4%, and seven of those by 0.05 to 0.5 eV. ", "lowest_structure_in_r²SCAN+rVV10": "Back bonds broken in the cell: 9. Added atoms that lie beneath a neighbour: 0. Atoms other than H, N, O, S and halogens that lie over 1.2 Å from the starting places that they best match: 3 Si (up to 4.9 Å; 3 lifted by over 1.5 Å, and at most 4.4). New bonds among the surface's own atoms: 3 Si–Si.", "reaction_energies_eV (negative is downhill)": [{"reaction": "1/2 Br₂(g) → Br(surface)", "mean_from_the_starting_surface": {"r²SCAN+rVV10": -1.49, "RPBE": -0.92, "rev-vdW-DF2": -1.32}, "methods_on_its_sign": "they agree", "mean_from_9_to_14_in_the_cell": {"r²SCAN+rVV10": -0.63, "RPBE": -0.41, "rev-vdW-DF2": -0.65}}, {"reaction": "Br(g) → Br(surface)", "mean_from_the_starting_surface": {"r²SCAN+rVV10": -2.66, "RPBE": -2.04, "rev-vdW-DF2": -2.56}, "methods_on_its_sign": "they agree"}, {"reaction": "HBr(g) → Br(surface) + 1/2 H₂(g)", "mean_from_the_starting_surface": {"r²SCAN+rVV10": -0.96, "RPBE": -0.45, "rev-vdW-DF2": -0.87}, "methods_on_its_sign": "they agree"}], "taking_off_an_atom": {"about": "The energy to take one atom of the surface into the gas, alone or with ligands from within 5 Å. PET-MAD-S ranked up to 12 unlike atoms that have enough within that reach, mostly with only their own and the nearest others, and DFT relaxed what the easiest of those left behind. That had no further search, so each value is an upper bound on its reaction's energy in this cell. A lone atom was taken from a modified site. Bonds and moves are net changes, since a like atom can drop into the hole. Only these products were tried.", "from_this_surface": [{"leaves_as": "Co(g)", "its_unpaired_electrons_in_r²SCAN+rVV10": 3, "energy_eV": {"r²SCAN+rVV10": 6.13, "RPBE": 5.64, "rev-vdW-DF2": 6.48}, "methods_on_the_sign": "they agree", "bonds_cut": {"Co–Si": 6, "Co–Br": 1}, "atoms_tried": 6, "largest_move_of_the_rest_Å": 0.25}, {"leaves_as": "CoBr₃(g)", "its_unpaired_electrons_in_r²SCAN+rVV10": 4, "energy_eV": {"r²SCAN+rVV10": 4.78, "RPBE": 2.46, "rev-vdW-DF2": 4.82}, "methods_on_the_sign": "they agree", "bonds_cut": {"Co–Si": 6, "Co–Br": 1, "Si–Br": 3}, "net_bonds_gained_by_the_rest": {"Co–Br": -1}, "its_ligands": "It had 1 of its 3 ligands, but by the net change it left 1 of those behind, and took 3 from other atoms.", "atoms_tried": 9, "largest_move_of_the_rest_Å": 4.68}, {"leaves_as": "SiBr₄(g)", "its_unpaired_electrons_in_r²SCAN+rVV10": 0, "energy_eV": {"r²SCAN+rVV10": 0.45, "RPBE": -1.58, "rev-vdW-DF2": 0.21}, "methods_on_the_sign": "they disagree, though the two with dispersion agree", "bonds_cut": {"Si–Br": 1, "Si–Si": 1}, "net_bonds_gained_by_the_rest": {"Si–Br": -1}, "its_ligands": "It had 3 of its 4 ligands, and took 1 from other atoms.", "atoms_tried": 3, "largest_move_of_the_rest_Å": 1.75}], "from_the_starting_surface": [{"leaves_as": "Co(g)", "its_unpaired_electrons_in_r²SCAN+rVV10": 3, "energy_eV": {"r²SCAN+rVV10": 6.18, "RPBE": 5.77, "rev-vdW-DF2": 6.63}, "methods_on_the_sign": "they agree", "bonds_cut": {"Co–Si": 7}, "atoms_tried": 1, "largest_move_of_the_rest_Å": 0.15}]}, "the_modified_layer": {"about": "All in r²SCAN+rVV10, as means over each group. For the surface's own atoms, two numbers are the values before and after the modification. Bonds are judged by distance. A back bond joins two of the starting surface's atoms, other than H and terminal groups, and counts as broken once it's 25% longer or another atom has gone into it. ICOHP (more negative for a stronger covalent bond, and not a bond energy) and the bond order ICOBI come from our DFT code's own, still provisional projection, and compare only between bonds of the same elements. Bader's charges are left out where their basins are in doubt. Löwdin's depend on the projection, and show only trends.", "added_atoms": [{"atoms": "10 Br, bonded to 1 Si", "height_over_those_Å": 1.29, "Bader_charge_e": -0.66, "Löwdin_charge_e": -0.14, "Br–Si": {"length_Å": 2.226, "ICOHP_eV": -6.27, "ICOBI": 0.89}}, {"atoms": "3 Br, bonded to 3 Co", "height_over_those_Å": 1.53, "Bader_charge_e": -0.39, "Löwdin_charge_e": -0.15, "Br–Co": {"length_Å": 2.468, "range_Å": [2.42, 2.51], "ICOHP_eV": -1.65, "ICOBI": 0.26}}, {"atoms": "1 Br, bonded to 2 Si", "height_over_those_Å": 1.2, "Bader_charge_e": -0.58, "Löwdin_charge_e": 0.02, "Br–Si": {"length_Å": 2.462, "range_Å": [2.39, 2.53], "ICOHP_eV": -3.74, "ICOBI": 0.58}}], "lowest_and_highest_added_atom_over_the_starting_top_Å": [0.72, 5.79], "mean_distance_to_the_nearest_like_added_atom_Å": {"Br": 3.42}, "the_surface's_atoms": [{"atoms": "9 Co, bonded to 1 Br of the added atoms", "rise_Å": -0.13, "Bader_charge_e": [-1.02, -0.54], "change_of_Löwdin_charge_e": 0.04, "back_bonds_an_atom": {"before": 7.0, "kept": 6.0, "broken": 1.0}, "kept_back_bonds": {"to": "Si", "length_Å": [2.291, 2.33], "ICOHP_eV": [-1.99, -1.91], "ICOBI": [0.337, 0.343]}}, {"atoms": "4 Si, bonded to 1 Br of the added atoms", "rise_Å": -0.14, "Bader_charge_e": [0.41, 0.68], "change_of_Löwdin_charge_e": 0.24, "back_bonds_an_atom": {"before": 3.0, "kept": 3.0, "new": {"Si": 3.0}}, "kept_back_bonds": {"to": "Co", "length_Å": [2.264, 2.379], "ICOHP_eV": [-2.43, -1.76], "ICOBI": [0.438, 0.322]}}, {"atoms": "1 lifted Si, bonded to 2 Br of the added atoms", "rise_Å": 2.35, "Bader_charge_e": [0.41, 1.05], "change_of_Löwdin_charge_e": 0.47, "back_bonds_an_atom": {"before": 3.0, "kept": 0.0, "broken": 3.0, "new": {"Si": 2.0}}}, {"atoms": "2 lifted Si, bonded to 3 Br of the added atoms", "rise_Å": 3.47, "Bader_charge_e": [0.41, 1.92], "change_of_Löwdin_charge_e": 0.75, "back_bonds_an_atom": {"before": 3.0, "kept": 0.0, "broken": 3.0, "new": {"Si": 1.0}}}], "broken_back_bonds_in_the_cell": 9}, "levels_eV": {"work_function_before_and_after": {"r²SCAN+rVV10": [5.33, 5.01], "RPBE": [5.05, 4.8], "rev-vdW-DF2": [5.3, 5.08]}, "its_change": {"r²SCAN+rVV10": -0.32, "RPBE": -0.25, "rev-vdW-DF2": -0.22}}, "other_structures": {"others_that_r²SCAN+rVV10_relaxed_to_within_0.01_to_0.2_eV_a_cell": 1}, "structure": {"about": "Relaxed in r²SCAN+rVV10, in Cartesian Å, and without its 36 deepest atoms.", "cell": [[11.259, 0.0, 0.0], [-5.629, 9.75, 0.0], [0.0, 0.0, 27.0]], "added": ["Br 5.71 1.38 15.38", "Br 2.16 1.23 14.69", "Br -1.39 8.19 14.07", "Br 1.82 8.49 13.17", "Br 5.02 7.21 13.16", "Br 4.17 3.85 13.06", "Br 10.07 0.95 13.04", "Br 6.88 2.08 11.88", "Br -2.15 5.33 11.72", "Br 1.52 5.39 11.67", "Br -3.70 8.99 11.63", "Br -0.07 8.65 10.36", "Br 5.65 5.41 10.31", "Br 0.03 2.23 10.31"], "others": ["Si 4.17 0.64 13.96", "Si 3.78 8.76 12.15", "Si 4.49 1.96 11.94", "Si 3.73 8.68 9.66", "Si 3.80 2.13 9.56", "Si -1.91 5.41 9.48", "Si 1.86 5.41 9.47", "Si 7.47 2.16 9.42", "Si -3.76 8.67 9.42", "Co 3.94 6.38 8.85", "Co 1.65 9.64 8.84", "Co -1.72 3.11 8.82", "Co 1.72 3.13 8.82", "Co -0.01 0.26 8.81", "Co -0.03 6.70 8.78", "Co 5.64 3.49 8.77", "Co -1.67 9.60 8.76", "Co 7.27 6.41 8.75", "Si 2.07 7.48 8.15", "Si 5.56 7.85 8.15", "Si 9.17 0.92 8.14", "Si 3.57 4.21 8.13", "Si 2.09 0.98 8.11", "Si -0.01 4.51 8.11", "Si -2.08 7.45 8.10", "Si 5.61 1.30 8.09", "Si 7.69 4.24 8.09", "Si 3.75 6.49 6.54", "Si 1.86 9.74 6.53", "Si 1.87 3.25 6.52", "Si 0.00 0.01 6.52", "Si -1.87 3.25 6.51", "Si 0.00 6.50 6.50", "Si 5.63 3.25 6.49", "Si -1.87 9.75 6.49", "Si 7.50 6.50 6.48", "Co 5.62 7.58 5.88", "Co 9.38 1.08 5.88", "Co 1.88 7.58 5.87", "Co 3.75 4.33 5.86", "Co 1.87 1.09 5.86", "Co 0.00 4.33 5.85", "Co -1.87 7.58 5.84", "Co 5.63 1.08 5.84", "Co 7.51 4.34 5.84"]}, "run_times": ["r²SCAN+rVV10 relaxation of the starting surface in our DFT code, with other functionals' single points (81 atoms): 1,165 s on 16 vCPUs (AMD EPYC).", "r²SCAN+rVV10 relaxations of a gas in our DFT code, with other functionals' single points, 7 runs (1 to 5 atoms): 29 to 4,945 s each on 8 vCPUs (AMD EPYC, Intel Xeon).", "relaxations with the treatment undone, on the learned potential PET-MAD-S (1.6): 31 s on 32 vCPUs (AMD EPYC).", "r²SCAN+rVV10 relaxations of the surfaces that products leave behind, in our DFT code, with other functionals' single points, 2 runs (80 to 91 atoms): 651 to 4,729 s each on 32 vCPUs (Intel Xeon).", "basin hopping on the learned potentials PET-MAD-XS and PET-MAD-S (1.6), 2 runs (95 atoms): 2,900 to 3,259 s each on 16 vCPUs (AMD EPYC).", "random changes to structures, with no calculation, 2 runs: 5 to 7 s each on 4 vCPUs (AMD EPYC).", "relaxations with a learned potential, and not DFT, 5 runs (95 atoms): 1 to 27 s each on one shared H100.", "r²SCAN+rVV10 relaxations of a coverage's candidates in our DFT code, with other functionals' single points, 2 runs (95 atoms): 1,590 to 1,981 s each on 32 vCPUs (AMD EPYC)."]}